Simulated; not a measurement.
{"formula": "Y3Pd20P6", "space_group": "Fm-3m", "property": "phonon-limited electrical resistivity", "method": {"name": "Harmonic phonons and their coupling to the electrons by linear response in r²SCAN, without spin–orbit coupling, and then the Boltzmann equation, whose result our own script scales to the converged plasma energy", "program": "dft", "known_error": "In our tests it gave 0.35 to 1.6 times the measured resistivities of 37 compounds, and typically 0.85 times."}, "notes": ["The mesh of phonons stands for a supercell 12 Å wide. The electrons' smearing of 0.4 eV, with which the phonons were calculated, can hide a weak charge-density wave. For the sums over the Fermi surface, the phonons and their coupling were interpolated onto a much denser mesh.", "The wire is a square one along an edge of the cubic cell, whose walls scatter every electron diffusely. Wires in other directions may differ: in our two tests on cubic metals, they gave up to 7% more in NiAl, and about twice as much in ReO₃.", "In our tests on 20 superconductors, λ in r²SCAN was typically 1.5 times the value inferred from experiment."], "caution": "Some of these results are doubtful; see the notes after them.", "values": {"resistivity_300K_microohm_cm": 70, "resistivity_rise_300K_percent_per_K": 0.36, "resistivity_77K_microohm_cm": 13, "resistivity_of_8nm_wire_along_best_of_three_axes_300K_microohm_cm": 93, "current_weighted_mean_free_path_300K_nm": 3.3, "drude_lifetime_300K_fs": 8.5, "electronic_thermal_conductivity_by_wiedemann_franz_300K_W_per_m_K": 11, "plasma_energy_eV": 2.9, "root_mean_square_fermi_speed_1e6_m_per_s": 0.33, "states_of_both_spins_at_fermi_level_per_eV_per_atom": 0.46, "electron_phonon_coupling_lambda": 0.52, "transport_electron_phonon_coupling": 0.53, "phonon_energy_below_which_half_of_the_transport_coupling_lies_meV": 11, "phonon_energy_below_which_half_of_the_resistivity_at_77K_lies_meV": 8.9}, "structure": {"cell": {"a": 12.187}, "sites": [["Y", "4a", 0, 0, 0], ["Y", "8c", 0.25, 0.25, 0.25], ["Pd", "32f", 0.3846, 0.3846, 0.3846], ["Pd", "48h", 0, 0.1729, 0.1729], ["P", "24e", 0.2627, 0, 0]], "relaxed_in": "r²SCAN", "starting_structure": "a calculated one from the Materials Cloud three-dimensional crystals database, as copied in the data set Massive Atomic Diversity"}, "ground_state": {"method": "r²SCAN", "program": "dft", "energy_above_hull_meV_per_atom": 0, "magnetic_order": "none"}, "notes_on_the_results": {"notes": ["The density of states is averaged over much less than 0.1 eV, and a mean over that range differs from it.", "In μΩ cm, the resistivity is 1207 times the transport coupling, λ_tr, over the square of the plasma energy in eV, times 0.96 for how fully 300 K excites the phonons, and times 0.93 for the rest: the current favours the states that scatter least, and the bands change within kT of the Fermi level. The rise with temperature and the value at 77 K are by Ziman's formula, which at 77 K lay 10 to 80% above the full Boltzmann equation in our tests.", "The mean free path isn't scaled to the converged plasma energy, and its convergence with the mesh for the Fermi surface wasn't checked. With an eighth of the points on the mesh for the Fermi surface, the resistivity comes out within 1%, and the wire's differs by under 1%. The full mesh's density of states is within 3% of the converged one. The phonons' own mesh wasn't refined. At q = (0.5, 0.5, 0.5) in the reciprocal axes of the cell that is given, where a distortion would double the primitive cell, the phonons are merely interpolated, so an instability there could be missed."]}, "run_times": {"this_property": ["r²SCAN single point (29 atoms, 3×3×3 k-mesh): 13 s on 4 vCPUs (AMD EPYC).", "r²SCAN single point (29 atoms, 6×6×6 k-mesh): 10 s on 16 vCPUs (AMD EPYC).", "r²SCAN relaxation (29 atoms, 5×5×5 k-mesh, 2 steps): 11 s on 16 vCPUs (AMD EPYC).", "r²SCAN DFPT electron–phonon coupling with its ground state, Boltzmann resistivity and Eliashberg equations (29 atoms, 108 k-points, 4-point q-mesh, 2,048-point fine k- and q-mesh): 1.8 h on 60 vCPUs (Intel Xeon).", "Together these used 110 vCPU-hours."]}}